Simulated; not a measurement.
{"formula": "VPO4·2H2O", "space_group": "P2_1/c", "property": "magnetic ground state among collinear orders", "method": {"name": "r²SCAN+U (U = 1 eV on V)", "program": "dft", "known_error": "On oxides and halides with a U in our tests, it told rightly whether a magnet has a net moment or is an antiferromagnet in 158 of 184, missed measured ordered moments by 0.3 μB on average, and gave an order to 10 of 11 that really have none. Its competing phases and elements may have used one too. Put on one zero, their energies agreed within 0.13 meV per atom in nine of ten, but about one magnetic run in fifty ended in another state."}, "notes": ["The moments are spins alone, and a site's is that within a sphere whose radius is about 0.4 of its atom's shortest bond.", "In our tests on oxides, the gap in r²SCAN with a U missed measured ones by 0.5 eV on average, and was about as often too wide as too narrow."], "caution": "Some of these results are doubtful; see the notes after them.", "structure": {"cell": {"a": 5.266, "b": 10.021, "c": 9.81, "beta": 119.1}, "sites": [["V", "4e", 0.1261, 0.1731, 0.2183], ["H", "4e", 0.0979, 0.0374, 0.7435], ["H", "4e", 0.361, 0.1568, 0.5297], ["H", "4e", 0.3628, 0.5606, 0.2918], ["H", "4e", 0.4073, 0.6921, 0.0229], ["P", "4e", 0.2609, 0.6413, 0.6718], ["O", "4e", 0.0511, 0.6713, 0.7367], ["O", "4e", 0.1488, 0.7027, 0.5091], ["O", "4e", 0.1505, 0.5574, 0.243], ["O", "4e", 0.2835, 0.012, 0.1646], ["O", "4e", 0.4056, 0.1458, 0.4437], ["O", "4e", 0.4393, 0.2011, 0.7177]], "relaxed_in": "r²SCAN+U (U = 1 eV on V)", "starting_structure": "a calculated one from the Materials Project"}, "values": {"magnetic_order": "ferromagnetic", "kind_of_order_is_decided_in_this_method": true, "net_moment_μB_per_formula_unit": 2.0, "magnetisation_T": 0.21, "site_moments_μB": {"V": 1.55}, "list_of_orders": [{"order": "parallel spins", "energy_meV_per_magnetic_atom": 0}, {"order": "spins opposed in all of the V–V pairs at 5.14 Å, all at 5.16 Å and none at 5.27 Å", "energy_meV_per_magnetic_atom": 0.8}, {"order": "spins opposed in none of the V–V pairs at 5.14 Å, none at 5.16 Å and all at 5.27 Å", "energy_meV_per_magnetic_atom": 0.8}, {"order": "spins opposed in all of the V–V pairs at 5.14 Å, all at 5.16 Å and all at 5.27 Å", "energy_meV_per_magnetic_atom": 0.9}]}, "ground_state": {"method": "r²SCAN+U", "program": "dft", "energy_above_hull_meV_per_atom": 5}, "notes_on_the_results": {"notes": ["By their coarse meshes of k-points, the list's energies can be several meV off.", "The crystal's relaxation moved far from the starting structure.", "This is the lowest state found from 14 collinear starts. The list's distances and energies, per V, are from rougher runs with fewer k-points, on the structure relaxed from parallel spins. With the full k-points, and relaxed only where that promised a gain, the best other state lies 0.8 meV per V higher. The list leaves out further states, from +1.0 up.", "The electrons with a U may settle in several states, and this is the lowest that a search found in this cell."]}}